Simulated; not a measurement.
{"formula": "Hf3Ti3Al2", "space_group": "Pmmm", "property": "magnetic moments under pressure", "method": {"name": "r²SCAN, from cells of slightly less and more volume with the shape and atoms relaxed, at 0 K", "program": "dft", "known_error": "In our tests of r²SCAN on three strongly magnetic metals, the net moment's fall with pressure was within 12% of the measured one in two of them, but three times too small in YFe₂, and in 29 crystals whose d ln m/d ln V was 1 or more, another meta-GGA found no magnetic order in half, and typically differed by a factor of two in the rest."}, "notes": ["The values leave out spin–orbit coupling."], "caution": "The crystal's structure or ground state is in some doubt; see the notes after the results.", "structure": {"cell": {"a": 4.22, "b": 4.204, "c": 8.316}, "sites": [["Hf", "1a", 0, 0, 0], ["Hf", "1c", 0, 0, 0.5], ["Hf", "1f", 0.5, 0.5, 0], ["Ti", "1h", 0.5, 0.5, 0.5], ["Ti", "2r", 0, 0.5, 0.2554], ["Al", "2s", 0.5, 0, 0.2543]], "relaxed_in": "r²SCAN", "starting_structure": "a calculated one from the Alexandria database"}, "values": {"log_moment_slope_with_log_volume": 8.87, "hydrostatic_bulk_modulus_GPa": 104}, "ground_state": {"method": "r²SCAN", "program": "dft", "energy_above_hull_meV_per_atom": 40, "magnetic_order": "antiferromagnetic"}, "notes_on_the_results": {"notes": ["With 2% less and more volume (steps of 0.02 in ln V), and the shape and atoms relaxed, in the same magnetic order, the pressure changes by +2.16 and −2.01 GPa, which is a bulk modulus of 104 GPa. Each 1% of volume changes a by 0.37%, b by 0.32% and c by 0.31%.", "The integral of the spin density's size, which is 0.30 μB per atom, changes by −18.82% when squeezed and by +16.67% when stretched, so d ln m/d ln V is 8.87.", "The remaining notes are on the crystal's structure and ground state.", "Only some starts reach its moments, and DFT often gives such a metal moments that the real one lacks, so this one's may not be real."]}, "run_times": {"this_property": ["r²SCAN relaxation in a fixed cell, 6 runs (16 atoms, 300 k-points, spin-polarised): from 53 s (2 steps) to 2.4 min (3 steps) on 16 vCPUs (AMD EPYC), summing to 8.6 min."]}}